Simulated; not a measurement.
{"formula": "Y3TeI7", "space_group": "P3m1", "property": "one free layer's structure and bands, and the energy to peel it off the crystal", "method": {"name": "r²SCAN+rVV10, with HSE06 for the gap that is marked so", "program": "dft", "known_error": "In our tests its exfoliation energies lay within the wide scatter of measurements for three crystals and 35% under the one measurement for a fourth, the gaps of 11 monolayers were on average a fifth narrower than tunnelling spectra give on a substrate (which itself narrows them), and the ionisation energies of three dichalcogenides were within 0.15 eV of the usual values on a substrate, so that with the narrow gaps their affinities came out 0.4 to 0.6 eV too large, while wide-gap BN's ionisation energy was 1.5 eV too small. Those tests were all without HSE06."}, "notes": ["A layer's two faces differ, and the crystal's layers all point one way, so the free layer's energy includes that of the field across it, which the crystal lacks.", "The layer is polar, so its ionisation energies and affinities are for its lower face and then its upper one, by the heights in its structure.", "The layer's other figures leave out spin–orbit coupling.", "The shortest contact between the crystal's layers is Te–I.", "The layer was relaxed with about 14 Å of vacuum between its images, keeping its symmetry, and wasn't tested for distortions or unstable vibrations. Its cell is converged to about 0.3% by its stress, with any steps made between relaxations in fixed cells.", "The space group and the ground state are the bulk crystal's, as are the sizes of the errors in the later notes, though their warnings about the method hold for the layer too.", "The remaining notes are on the crystal's structure and ground state.", "The gap of a halide in r²SCAN+rVV10 is typically 25 to 35% too narrow, by our tests.", "With spin–orbit coupling a gap in r²SCAN+rVV10 is usually too narrow, so it needn't be nearer the real one than the gap without."], "caution": "Some of these results are doubtful; see the notes after them.", "values": {"exfoliation_energy_meV_per_Å2": 12.2, "exfoliation_energy_meV_per_atom": 71, "layer_band_gap_eV": 2.74, "layer_gap_is_direct": true, "layer_valence_top_at": "Γ", "layer_conduction_bottom_at": "Γ", "layer_band_gap_hse06_eV": 3.27, "layer_band_gap_with_spin_orbit_eV": 2.43, "layer_ionisation_energy_eV": [6.45, 6.71], "layer_electron_affinity_eV": [3.71, 3.96], "layer_step_in_vacuum_level_eV": 0.25, "layer_magnetic_order": "none", "layer_thickness_between_outermost_nuclei_Å": 3.59, "layer_strain_when_freed_percent": 0.3, "layer_spacing_in_the_crystal_Å": 6.91, "shortest_contact_between_layers_Å": 4.19}, "structure": {"free_layer": {"layer_group_in_its_standard_setting": "p3m1", "cell": {"a": 8.665, "b": 8.665, "gamma": 120.0}, "columns": ["element", "x", "y", "height_Å"], "atoms": [["Y", 0.3215, 0.1608, 0.045], ["Y", 0.8392, 0.1608, 0.045], ["Y", 0.8392, 0.6785, 0.045], ["Te", 0.0, 0.0, 1.793], ["I", 0.6667, 0.3333, -1.793], ["I", 0.1651, 0.3301, -1.762], ["I", 0.1651, 0.8349, -1.762], ["I", 0.6699, 0.8349, -1.762], ["I", 0.5018, 0.0036, 1.694], ["I", 0.5018, 0.4982, 1.694], ["I", 0.9964, 0.4982, 1.694]], "relaxed_in": "r²SCAN+rVV10"}, "bulk_crystal": {"cell": {"a": 8.638, "c": 6.915}, "sites": [["Y", "3d", 0.1609, 0.8391, 0], ["Te", "1a", 0, 0, 0.2528], ["I", "1b", "1/3", "2/3", 0.7359], ["I", "3d", 0.4988, 0.5012, 0.2417], ["I", "3d", 0.8335, 0.1665, 0.7407]], "relaxed_in": "r²SCAN+rVV10", "starting_structure": "a calculated one from the Alexandria database"}}, "ground_state": {"method": "r²SCAN+rVV10", "program": "dft", "energy_above_hull_meV_per_atom": 18, "magnetic_order": "none"}, "notes_on_the_results": {"notes": ["Where the edges lie is less sure than the gap, since other valleys may come close.", "In HSE06, by the DFT code, at the same positions and without spin–orbit coupling or a dipole correction, the layer's gap is 3.27 eV, direct or nearly so. The crystal's gap in HSE06 is 3.00 eV.", "In the DFT code's r²SCAN+rVV10, with no dipole correction, the layer's gap is 2.43 eV with spin–orbit coupling and 2.75 eV without."]}, "run_times": {"this_property": ["r²SCAN+rVV10 single point, 9 runs (11 atoms): from 14 s (36 k-points) to 37 s (9 k-points, cell with vacuum) on 4 vCPUs (Intel Xeon), summing to 4.2 min.", "r²SCAN+rVV10 relaxation in a fixed cell, 3 runs (11 atoms, 9 k-points, cell with vacuum): from 41 s (4 steps) to 47 s (5 steps) on 4 vCPUs (Intel Xeon), summing to 2.2 min.", "r²SCAN+rVV10 single point with band energies, 4 runs (11 atoms, 9 k-points, cell with vacuum): from 29 s (bands at 19 k-points) to 46 s (bands at 43 k-points) on 16 vCPUs (Intel Xeon), summing to 2.3 min.", "HSE06 single point with band energies (11 atoms, 9 k-points, bands at 1 k-point, cell with vacuum): 26 s on 32 vCPUs (Intel Xeon).", "HSE06 single point with band energies (11 atoms, 36 k-points, bands at 1 k-point): 45 s on 16 vCPUs (Intel Xeon).", "r²SCAN+rVV10+SOC single point with band energies, 2 runs (11 atoms, 9 k-points, cell with vacuum): 43 s (with a search for the band edges over many further k-points) and 55 s (bands at 7 k-points) on 16 vCPUs (Intel Xeon).", "Together these used 1.9 vCPU-hours."]}}